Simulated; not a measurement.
{"what": "Modifying a surface, as before an etch: added F, on bare diamond(100), with symmetric dimers (2×1)", "coverage": "2 F atoms in the cell, which is 2.0 per nm², or 1/8 for each (1×1) cell of the unreconstructed face", "series": "The coverage changes, through 2, 4, 8, 12, 16, 20 and 24 in the cell.", "method": "Plane-wave PAW DFT in our DFT code, with a smooth cutoff centred on 570 eV, a Γ-centred 3×3 mesh, a dipole correction, and Gaussian smearing of 0.02 eV, extrapolated to zero. Slabs and gases were relaxed in r²SCAN+rVV10. RPBE, rev-vdW-DF2 and HSE06 are single points on the r²SCAN+rVV10 structures and lattice, and of those only rev-vdW-DF2 has dispersion. The cell keeps the untreated lattice, so a modified layer can be strained. Energies have no zero-point, thermal or spin–orbit terms, and none is a barrier. Each slab's energy had a search for lower electronic states, spin-polarised ones included (a lighter one in HSE06). Each gas is the lowest of a few shapes, in each functional's own lowest spin, which needn't be the measured ground state.", "starting_surface": "C₁₂₈H₁₆, over 101.2 Å². The slab was cut from the bulk crystal, with 8 atomic layers and a back of H-ended dimers. The lowest 3 layers and their H are held. In r²SCAN+rVV10 this slab is slightly lower with weak magnetic moments, which may be an artefact of the functional.", "search": "Basin hopping with short anneals, on the learned potentials PET-MAD-XS and PET-MAD-S (1.6), which have no spin, tried 4,445 structures, with the added atoms on the surface, in its bonds and beneath it. The lowest structures with other added elements were also tried here, first on a learned potential. The surface's own atoms could move, but none was added or lost. A structure didn't count if a molecule had come off, if two like added atoms had bonded, if one lay among the held atoms, or if it stood over 6 Å above the starting top. DFT calculated 1 of them and relaxed 1, with PET-MAD-S choosing the optimiser's steps. The lowest in this cell needn't be the real surface's form, nor one that it can reach.", "known_errors": "This kind's check against measurements passed for structures, and missed for energies and levels. In r²SCAN+rVV10, 25 bond lengths of adatoms on metals, Si and Ge were off by a mean 1.3% (0.03 Å), and the commonest site was right in all 30 layers, though for I on Ni(100) the lowest structure was a rebuilt one, and not the measured overlayer. It overbound H, O, Cl and I on metals by a mean 12% of the bond to the free atom (0.41 eV in 14 cases, against a mark of 8%), and by 28% in the four with a halogen. On those 14, rev-vdW-DF2 erred by 12% and RPBE by 5%. They take the lowest calculated coverage, which can be below the measured one. In r²SCAN+rVV10, eight changes of a work function, ionisation energy or electron affinity were off by a mean 38% (0.51 eV, against a mark of 25%), and 11 of 12 measured signs were right. The largest error was 87% (2.6 eV), for O on diamond, where the search found a rebuilt layer that the real surface needn't have. No binding energy was checked on a semiconductor. Against nine measured enthalpies of reactions among main-group gases, the bare electronic energies were off by a mean 2% (0.16 eV) in r²SCAN+rVV10, 8% in RPBE, 5% in rev-vdW-DF2 and 2% in HSE06. Against four of tungsten's fluorides, which also lack spin–orbit coupling, r²SCAN+rVV10 overbound by a mean 7% (0.9 eV). Removal energies haven't been checked against measurements, and aren't etch rates. They can jump by several eV between coverages, with how well the hole heals. Of about 1,600 whose remaining atoms another calculation also reached, a fifth were over 10% lower with the rest in its lowest known form. RPBE's removal energies can be far below the others'. In one test each on Si, TiN and HfO₂, relaxing the slabs in RPBE at its own volume raised them by 1, 5 and 19% (up to 0.65 eV), which closed under a fifth of that difference. A second search, twice as hard and from another seed, ended over 0.05 eV a cell above or below the first in 3 of 78 plain overlayers, and in 33 of 76 rebuilt layers. Those 33 differed by a median 3% of the mean reaction energy (0.04 eV), and four by over 10%. On the same structures and one k-point, VASP differed from our DFT code by a mean 0.7% in both 173 reaction energies (0.01 eV) and 100 removal energies (0.03 eV).", "lowest_structure_in_r²SCAN+rVV10": "The added atoms lie on the surface, and break none of its back bonds.", "reaction_energies_eV (negative is downhill)": [{"reaction": "1/2 F₂(g) → F(surface)", "mean_from_the_starting_surface": {"r²SCAN+rVV10": -3.98, "RPBE": -3.5, "rev-vdW-DF2": -3.77, "HSE06": -3.93}, "methods_on_its_sign": "they agree"}, {"reaction": "F(g) → F(surface)", "mean_from_the_starting_surface": {"r²SCAN+rVV10": -4.84, "RPBE": -4.47, "rev-vdW-DF2": -4.95, "HSE06": -4.7}, "methods_on_its_sign": "they agree"}, {"reaction": "HF(g) → F(surface) + 1/2 H₂(g)", "mean_from_the_starting_surface": {"r²SCAN+rVV10": -1.16, "RPBE": -0.8, "rev-vdW-DF2": -1.06, "HSE06": -1.02}, "methods_on_its_sign": "they agree"}], "taking_off_an_atom": {"about": "The energy to take one atom of the surface into the gas, alone or with ligands from within 5 Å. PET-MAD-S ranked up to 12 unlike atoms that have enough within that reach, mostly with only their own and the nearest others, and DFT relaxed what the easiest of those left behind. That had no further search, so each value is an upper bound on its reaction's energy in this cell. A lone atom was taken from a modified site. Bonds and moves are net changes, since a like atom can drop into the hole. Only these products were tried.", "from_this_surface": [{"leaves_as": "CF(g)", "its_unpaired_electrons_in_r²SCAN+rVV10": 1, "energy_eV": {"r²SCAN+rVV10": 8.28, "RPBE": 7.69, "rev-vdW-DF2": 8.53, "HSE06": 8.59}, "methods_on_the_sign": "they agree", "bonds_cut": {"C–C": 3}, "its_ligands": "It had 1 of its 1 ligand already.", "atoms_tried": 5, "largest_move_of_the_rest_Å": 0.74, "doubts": ["Some of these results are doubtful; see the notes after them."], "notes_on_the_results": {"doubts": ["In r²SCAN+rVV10 the program warned of: unconfirmed state.", "In RPBE the program warned of: unconfirmed state.", "In rev-vdW-DF2 the program warned of: unconfirmed state."]}}, {"leaves_as": "CF₂(g)", "its_unpaired_electrons_in_r²SCAN+rVV10": 0, "energy_eV": {"r²SCAN+rVV10": 8.18, "RPBE": 7.35, "rev-vdW-DF2": 8.34, "HSE06": 8.44}, "methods_on_the_sign": "they agree", "bonds_cut": {"C–C": 3, "C–F": 1}, "its_ligands": "It had 1 of its 2 ligands, and took 1 from other atoms.", "atoms_tried": 5, "largest_move_of_the_rest_Å": 0.43, "doubts": ["Some of these results are doubtful; see the notes after them."], "notes_on_the_results": {"doubts": ["In r²SCAN+rVV10 the program warned of: unconfirmed state.", "In RPBE the program warned of: unconfirmed state.", "In rev-vdW-DF2 the program warned of: unconfirmed state."]}}], "from_the_starting_surface": [{"leaves_as": "C(g)", "its_unpaired_electrons_in_r²SCAN+rVV10": 2, "energy_eV": {"r²SCAN+rVV10": 9.87, "RPBE": 9.75, "rev-vdW-DF2": 10.45, "HSE06": 10.34}, "methods_on_the_sign": "they agree", "bonds_cut": {"C–C": 3}, "atoms_tried": 3, "largest_move_of_the_rest_Å": 0.55, "doubts": ["Some of these results are doubtful; see the notes after them."], "notes_on_the_results": {"doubts": ["In r²SCAN+rVV10 the program warned of: unconfirmed state.", "In RPBE the program warned of: unconfirmed state.", "In rev-vdW-DF2 the program warned of: unconfirmed state."]}}]}, "the_modified_layer": {"about": "All in r²SCAN+rVV10, as means over each group. For the surface's own atoms, two numbers are the values before and after the modification. Bonds are judged by distance. A back bond joins two of the starting surface's atoms, other than H and terminal groups, and counts as broken once it's 25% longer or another atom has gone into it. ICOHP (more negative for a stronger covalent bond, and not a bond energy) and the bond order ICOBI come from our DFT code's own, still provisional projection, and compare only between bonds of the same elements. Bader's charges are left out where their basins are in doubt. Löwdin's depend on the projection, and show only trends.", "added_atoms": [{"atoms": "2 F, bonded to 1 C", "height_over_those_Å": 1.26, "Bader_charge_e": -0.67, "Löwdin_charge_e": -0.25, "F–C": {"length_Å": 1.364, "ICOHP_eV": -12.41, "ICOBI": 0.89}}], "lowest_and_highest_added_atom_over_the_starting_top_Å": [1.34, 1.37], "mean_distance_to_the_nearest_like_added_atom_Å": {"F": 2.67}, "the_surface's_atoms": [{"atoms": "2 C, bonded to 1 F of the added atoms", "rise_Å": 0.1, "Bader_charge_e": [-0.04, 0.63], "change_of_Löwdin_charge_e": 0.32, "size_of_the_Hirshfeld_moment_μB": [0.26, 0.01], "back_bonds_an_atom": {"before": 3.0, "kept": 3.0}, "kept_back_bonds": {"to": "C", "length_Å": [1.469, 1.557], "ICOHP_eV": [-12.84, -10.38], "ICOBI": [1.185, 0.924]}}], "broken_back_bonds_in_the_cell": 0, "the_cell's_net_and_summed_absolute_moments_μB": {"before": [0.0, 4.2], "after": [-0.0, 3.7]}}, "levels_eV": {"about": "The edges are the highest filled and lowest empty levels on the mesh, from the vacuum over the top face. The whole slab's are often states of its untreated back. They are a thin slab's, which may be surface states, and aren't the bulk's ionisation energy or electron affinity.", "edges": {"r²SCAN+rVV10": {"before": {"whole_slab": [-5.97, -4.09]}, "after": {"whole_slab": [-6.25, -4.3]}}, "HSE06": {"before": {"whole_slab": [-6.35, -3.8]}, "after": {"whole_slab": [-6.66, -4.01]}}}, "rise_of_the_vacuum_level_over_the_held_atoms'_potential": {"r²SCAN+rVV10": 0.27, "RPBE": 0.24, "rev-vdW-DF2": 0.24, "HSE06": 0.3}}, "other_structures": {"others_that_r²SCAN+rVV10_relaxed_to_within_0.01_to_0.2_eV_a_cell": 0}, "structure": {"about": "Relaxed in r²SCAN+rVV10, in Cartesian Å, and without its 64 deepest atoms.", "cell": [[10.062, 0.0, 0.0], [0.0, 10.062, 0.0], [0.0, 0.0, 27.0]], "added": ["F 7.55 3.86 10.40", "F 7.55 1.19 10.37"], "others": ["C 7.55 3.35 9.13", "C 7.55 1.72 9.12", "C 2.52 3.24 9.03", "C 2.52 8.27 9.03", "C 5.03 8.27 9.03", "C 10.06 8.27 9.03", "C 7.55 8.26 9.03", "C 5.04 3.23 9.02", "C 10.05 3.23 9.02", "C 2.52 1.84 9.02", "C 2.52 6.87 9.01", "C 10.06 6.87 9.01", "C 5.03 6.87 9.01", "C 7.55 6.87 9.01", "C 10.05 1.84 9.00", "C 5.04 1.84 9.00", "C 3.78 3.71 8.35", "C 1.26 3.71 8.35", "C 3.77 8.74 8.35", "C 1.26 8.74 8.35", "C 6.29 8.74 8.35", "C 8.80 8.74 8.35", "C 6.30 3.72 8.34", "C 8.79 3.72 8.34", "C 3.78 1.37 8.33", "C 1.26 1.37 8.33", "C 3.77 6.41 8.33", "C 1.26 6.41 8.33", "C 6.29 6.41 8.32", "C 8.80 6.41 8.32", "C 6.30 1.37 8.31", "C 8.79 1.37 8.31", "C 3.77 5.04 7.54", "C 1.26 5.04 7.54", "C 3.77 0.01 7.54", "C 1.26 0.01 7.54", "C 6.29 5.05 7.53", "C 8.80 5.05 7.53", "C 6.29 0.01 7.53", "C 8.80 0.01 7.53", "C 6.32 2.56 7.30", "C 8.78 2.56 7.30", "C 3.77 2.57 7.28", "C 1.26 2.57 7.28", "C 3.77 7.60 7.28", "C 1.26 7.60 7.28", "C 6.29 7.60 7.28", "C 8.80 7.60 7.28", "C 2.52 5.04 6.60", "C 2.52 0.01 6.60", "C 5.03 5.05 6.60", "C 0.00 5.05 6.60", "C 5.03 0.01 6.60", "C 0.00 0.01 6.60", "C 7.55 5.05 6.59", "C 7.55 0.01 6.59", "C 5.04 2.56 6.45", "C 10.05 2.56 6.45", "C 2.52 2.56 6.44", "C 2.52 7.59 6.44", "C 5.03 7.59 6.44", "C 0.00 7.59 6.44", "C 7.55 7.59 6.44", "C 7.55 2.56 6.44", "C 5.03 1.26 5.68", "C 10.06 1.26 5.68", "C 2.52 6.29 5.68", "C 2.52 1.26 5.68", "C 5.03 6.29 5.68", "C 0.00 6.29 5.68", "C 7.55 6.29 5.68", "C 7.55 1.26 5.68", "C 5.03 3.82 5.57", "C 10.06 3.82 5.57", "C 2.52 3.82 5.57", "C 2.52 8.85 5.57", "C 5.03 8.85 5.56", "C 0.00 8.85 5.56", "C 7.55 3.82 5.56", "C 7.55 8.85 5.56"]}, "run_times": ["r²SCAN+rVV10 relaxation of the starting surface in our DFT code, with other functionals' single points (144 atoms): 2,129 s on 16 vCPUs (AMD EPYC).", "r²SCAN+rVV10 relaxations of a gas in our DFT code, with other functionals' single points, 7 runs (1 to 3 atoms): 29 to 1,851 s each on 8 vCPUs (AMD EPYC).", "relaxations with the treatment undone, on the learned potential PET-MAD-S (1.6): 55 s on 16 vCPUs (AMD EPYC).", "r²SCAN+rVV10 relaxations of the surfaces that products leave behind, in our DFT code, with other functionals' single points, 2 runs (143 to 144 atoms): 2,890 to 7,913 s each on 16 vCPUs (AMD EPYC).", "HSE06 single points in our DFT code, from r²SCAN+rVV10's states, 2 runs (143 to 144 atoms): 88 to 142 s each on one H200.", "basin hopping on the learned potentials PET-MAD-XS and PET-MAD-S (1.6), 2 runs (146 atoms): 1,141 to 1,242 s each on 16 vCPUs (AMD EPYC).", "r²SCAN+rVV10 relaxations of a coverage's candidates in our DFT code, with other functionals' single points (146 atoms): 1,360 s on 16 vCPUs (AMD EPYC).", "relaxations with a learned potential, and not DFT, 2 runs (146 atoms): 1 s each on one shared H100.", "a look for atoms to remove, on the learned potential PET-MAD-S (1.6): 59 s on 16 vCPUs (Intel Xeon)."]}